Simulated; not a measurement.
{"formula": "La5Pd5Cu2", "space_group": "C2/m", "property": "optical response and colour of a metal", "method": {"name": "r²SCAN", "program": "dft", "known_error": "In our tests on 21 metals, its reflectance near 633 nm missed the measured one by 4 percentage points in the median, but by 19 to 28 in copper, TiN and AuAl₂, and in an earlier test by 38 in VN."}, "notes": ["The spectrum is that of independent particles, without local fields or spin–orbit coupling. The free electrons' damping isn't calculated, but taken as 0.1 eV. The transitions between bands are smeared by 0.1 eV, and their lifetimes, which would smooth peaks and dips, are left out.", "A reflectance is a flat surface's at normal incidence, and the colour is that of its mirror reflection in daylight. They and ε are means over polarisations. The film is free-standing and has that mean ε, and the sunlight is AM1.5G. The sphere is far smaller than the wavelength, and a value for a range is a mean over photon energy. The dip is the lowest clear local minimum from 390 to 750 nm, and its place is only rough.", "r²SCAN misplaces the f levels of La, so the transitions from or to them are unreliable.", "The lowest plasmon is taken as the first energy at which ε₁ rises through zero with an ε₂ under 2, or under 5 if that zero is sharp. The strongest peak of energy loss can lie far higher. Over 8 eV ε₁ often grazes zero, so the plasmon can be many eV wide, and another zero could have counted. Its energy hasn't been tested against measurement."], "values": {"unscreened_plasma_energy_of_free_electrons_eV": 2.84, "least_unscreened_plasma_energy_over_polarisations_eV": 2.24, "polarisation_of_plasmon_and_onset": "in the direction in which the crystal conducts best", "lowest_plasmon_eV": 10.52, "interband_onset_eV": null, "reflectance_percent": {"450 nm": 42, "550 nm": 46, "633 nm": 52, "650 nm": 53}, "permittivity_at_633_nm": {"ε1": -2.5, "ε2": 14}, "dip_in_reflectance": {"wavelength_nm": 480, "reflectance_percent": 41}, "interband_ε2": {"0.5 eV": 87, "0.75 eV": 46, "1 eV": 29, "1.25 eV": 23, "1.5 eV": 19, "2 eV": 14, "3 eV": 13, "5 eV": 7.2}, "plasmonic_quality_−ε1/ε2_at_633_nm": 0.18, "colour_CIELAB": {"L*": 74, "a*": 4, "b*": 5, "C*": 7}, "sunlight_absorbed_by_an_opaque_piece_percent": 44, "daylight_through_a_10_nm_film_percent": 35, "width_of_hyperbolic_range_eV": 0.0, "absorption_of_a_small_sphere_in_water_um2_per_um3": {"400 to 700 nm": 19, "700 to 1350 nm": 6.7}, "mean_interband_ε2_from_800_to_2500_nm": 36}, "structure": {"cell": {"a": 15.457, "b": 4.104, "c": 11.417, "beta": 128.82}, "sites": [["La", "2a", 0, 0, 0], ["La", "4i", 0.1019, 0, 0.4181], ["La", "4i", 0.1986, 0, 0.8231], ["Pd", "2d", 0, 0.5, 0.5], ["Pd", "4i", 0.2648, 0, 0.3314], ["Pd", "4i", 0.4308, 0, 0.1413], ["Cu", "4i", 0.3588, 0, 0.7417]], "relaxed_in": "r²SCAN", "starting_structure": "a calculated one from the Alexandria database"}, "ground_state": {"method": "r²SCAN", "program": "dft", "energy_above_hull_meV_per_atom": 41, "magnetic_order": "none"}, "notes_on_the_results": {"notes": ["The free electrons' plasma energy is 2.84 eV (3.2 along b, 3.0 at 6° from a and 2.2 nearly perpendicular to the ab plane). The plasmon is given for light polarised in the direction in which the crystal conducts best. That polarisation's ε₁ first rises through zero at 2.24 eV, but with an ε₂ of 12 that is too damped to count as a plasmon. The lowest zero that is sharp, or has little loss, is the plasmon at 10.52 eV.", "For light polarised in the direction in which the crystal conducts best, the ε₂ of the transitions between bands is already over 1 at 0.3 eV, the lowest energy that is looked at, so no onset is given. A clear window, in which it stays under 1 just above the plasmon, is looked for only where the plasmon lies under 5 eV.", "At 633 nm, depending on the polarisation, the reflectance runs from 51 to 54%, a contrast of 2 points by the unrounded values.", "The absorption of a small sphere of it in water has no strong, clear peak between 0.5 and 5 eV, but rises to 74 μm² per μm³ by 5 eV. The sphere's plasmon needs ε₁ near −3.5 and a small ε₂.", "From 3.13 eV to 3.66 eV, ε₁ is negative for one polarisation and positive for another, and that is the widest of several such stretches. But to count as hyperbolic it has to be larger in size than ε₂ in both, and no such range is 0.05 eV wide. Within that stretch it comes nearest at 3.45 eV, where ε is −0.78 + 12i along b and 0.75 + 12i nearly perpendicular to the ab plane."]}, "run_times": {"this_property": ["r²SCAN single point with independent-particle optics (12 atoms, 240 k-points, 258 bands, k·p interpolation between the k-points): 2.0 min on 16 vCPUs (AMD EPYC)."]}}